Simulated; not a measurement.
{"material": "amorphous SiO₂/largely crystalline HfO₂ with an oxide layer of 50% Ge and 50% In", "family": "dipole layers between amorphous silica and largely crystalline hafnia", "design": {"dopant": "In", "codopant": "Ge", "share": 50}, "added_cations_1e14_per_cm2": {"Ge": 3.63, "In": 3.63}, "method": "Learned potentials made this structure. NEP89 quenched the two films, and PET-MAD relaxed them, and then, with every mass set to 25 u, melted the middle of the stack at 5000 K, held it at 3200 K for 4.5 ps, cooled it to 1400 K in 9 ps and then to 100 K, and relaxed it. r²SCAN at 500 eV (PAW, Γ point, dipole correction) then relaxed it for up to 12 steps, towards 0.12 eV/Å. Atoms tagged 0 stayed where the potentials put them, and those tagged 2 moved as one body. The undoped stacks' and crystalline oxides' values were calculated beforehand in the DFT code, with the same PAW files. A threshold shift is the vacuum step of a blank, which is the same stack with a layer of HfO₂, less this stack's.", "check_against_measurements": "This method missed its check: for six elements, differences between mean shifts were 0.32 V off, where 0.25 was allowed and predicting no change gives 0.44. That supports a large change's direction, and not its size. The other quantities are unchecked. No measured shift was compared for Ge. No measured shift was compared for In.", "limits": "There is no silicon channel, gate metal or fixed charge, and the layer was put at the interface by hand. The potentials have no explicit long-range electrostatics. PET-MAD's energies favour large dipoles more than r²SCAN's do, so it probably exaggerates differences between layers. The slab's free faces can set its gap. The melt's height is fixed by an assumed volume for each oxide, which the added thickness mostly repeats.", "note": "This is one small glass. Its step scatters from glass to glass by 0.6 to 1.2 V, depending on the layer, so only the mean of many is a prediction. A state's shares are as the DFT code divides it among the atoms, and another division would give other shares.", "zero_of_the_shifts": "The blank only adds HfO₂ to HfO₂, which should shift nothing, yet its vacuum step lies 0.26 ± 0.05 V from that of the stack with no layer, for an unknown cause. So the zero of these shifts is unsure by about that much, and those from the blank were mostly more negative than the measured ones. This layer's mean shift is negative from the blank and positive from the stack with no layer, so the calculation doesn't show which way it moves a threshold.", "threshold_shift_of_all_cells_V": {"mean": -0.031, "standard_error": 0.067, "cells": 126, "mean_from_the_stack_with_no_layer": 0.234}, "r2SCAN": {"vacuum_step_hafnia_less_silica_eV": -1.752, "slab_gap_eV": 3.531, "highest_filled_state_shares": {"O": 0.96, "Si": 0.0, "Hf": 0.04, "Ge": 0.0, "In": 0.0}, "lowest_empty_state_shares": {"O": 0.54, "Si": 0.01, "Hf": 0.16, "Ge": 0.05, "In": 0.24}, "threshold_shift_V": -0.248, "largest_force_left_eV_per_angstrom": 0.198, "dopants": {"Ge": {"effective_coordination_number": 4.42, "oxygen_bond_angstrom": 1.797, "share_of_its_oxygens_on_Si": 0.17, "share_of_its_oxygens_on_Hf": 0.67}, "In": {"effective_coordination_number": 4.95, "oxygen_bond_angstrom": 2.151, "share_of_its_oxygens_on_Si": 0.19, "share_of_its_oxygens_on_Hf": 0.76}}, "Si_O_Si_bridges": 44, "oxygens_on_one_Si": 8, "O_O_bonds": 0}, "HSE06_on_that_structure": {"vacuum_step_hafnia_less_silica_eV": -1.851, "slab_gap_eV": 4.571}, "structure_from_the_learned_potentials": {"cell_angstrom": [10.5, 10.5, 29.0], "elements": "O O O O Si O O Si O O O Si O O Si O O Si O O O O O O O O O O Si O Si O Si O O Si O Si O O O O Si O Si O O Si O O Si Si Si O O Si O O O O O Si Si O Si Si O Si Si Si O O O O O O O O O O O Hf Hf O Hf Hf O O O O O O O O O O O O O Hf O Hf O Hf O O O Hf O O O O Hf O O O O O Hf O Hf O Hf Hf Hf Hf Hf Hf Hf Hf O O O Hf Hf O O Hf O O O Hf O Hf O O O O O O Ge O Ge In O O In In O O Ge O Ge O In O", "tags": "1011110101001111001100110100100110001000100101010101011100000001010010011121111122212121112221212222221212111222111122121121111121221222222211121111111111111111111111", "positions_angstrom": [[0.98, 2.019, 9.737], [8.316, 8.392, 5.408], [5.815, 4.63, 11.859], [0.9, 10.431, 12.267], [0.389, 1.228, 13.128], [6.07, 8.734, 14.039], [6.318, 6.711, 5.23], [6.419, 3.441, 12.823], [1.421, 1.264, 5.484], [6.583, 0.73, 10.17], [6.534, 1.057, 5.909], [5.37, 5.598, 5.922], [4.601, 9.506, 10.17], [4.347, 5.132, 9.604], [8.922, 7.647, 10.816], [0.116, 2.502, 12.13], [9.181, 1.003, 5.55], [1.27, 0.757, 8.781], [7.353, 10.311, 12.489], [9.099, 1.102, 10.616], [0.269, 9.429, 5.685], [5.67, 9.144, 5.717], [7.893, 7.654, 12.091], [3.315, 7.471, 9.041], [2.613, 5.385, 7.525], [6.999, 3.909, 14.265], [7.86, 4.992, 8.086], [8.038, 2.604, 7.267], [4.652, 5.562, 11.163], [3.978, 0.631, 5.685], [2.709, 4.539, 6.14], [9.087, 6.242, 10.01], [3.812, 8.155, 10.45], [3.137, 3.019, 6.438], [5.168, 0.045, 7.982], [8.206, 8.943, 8.309], [1.248, 9.918, 9.673], [0.126, 0.5, 6.067], [1.202, 4.577, 5.548], [2.591, 0.856, 7.854], [1.44, 1.594, 14.337], [9.595, 8.329, 7.73], [6.825, 8.054, 5.991], [3.297, 5.565, 12.035], [2.78, 1.459, 6.353], [4.222, 1.676, 10.032], [8.992, 4.563, 5.746], [7.515, 8.772, 13.235], [10.44, 6.802, 5.756], [2.655, 3.006, 12.029], [10.389, 5.257, 6.229], [1.123, 9.262, 11.168], [3.793, 6.082, 8.365], [10.379, 8.218, 11.239], [9.472, 3.683, 9.914], [7.652, 1.003, 11.346], [3.939, 5.173, 5.253], [8.042, 10.459, 7.743], [7.034, 8.044, 7.62], [0.086, 0.824, 7.68], [4.993, 6.322, 7.322], [9.786, 8.22, 6.115], [7.77, 4.099, 6.736], [8.211, 8.793, 9.885], [9.235, 4.966, 8.955], [5.126, 0.378, 9.56], [6.305, 4.276, 6.078], [5.329, 0.082, 6.359], [10.148, 2.378, 10.596], [7.97, 1.132, 6.631], [10.423, 5.112, 7.863], [2.496, 8.422, 11.363], [8.193, 4.343, 18.341], [3.43, 5.223, 18.276], [5.744, 7.069, 23.716], [8.724, 8.614, 14.283], [1.622, 10.483, 19.726], [9.539, 2.702, 19.671], [6.952, 6.96, 19.239], [7.035, 0.436, 18.986], [8.506, 1.818, 21.954], [1.786, 8.815, 23.342], [4.372, 0.066, 22.243], [0.634, 9.9, 15.929], [9.62, 3.568, 22.243], [7.479, 4.265, 16.228], [5.784, 5.312, 21.76], [0.586, 6.995, 15.969], [5.767, 0.335, 15.842], [1.523, 2.824, 19.356], [8.185, 7.064, 23.768], [2.934, 0.066, 23.767], [3.257, 5.316, 21.955], [9.56, 7.208, 20.194], [0.493, 7.068, 23.714], [1.704, 7.881, 18.954], [5.744, 3.565, 23.718], [0.536, 8.814, 21.757], [2.934, 3.565, 23.77], [1.785, 5.315, 23.342], [8.185, 0.065, 23.766], [7.038, 8.814, 23.344], [5.652, 4.68, 16.917], [1.786, 1.813, 23.342], [1.66, 4.501, 16.638], [0.534, 5.316, 21.756], [0.617, 1.726, 17.19], [0.028, 8.814, 19.597], [0.174, 5.572, 18.383], [3.257, 1.817, 21.954], [8.508, 8.815, 21.953], [8.505, 5.317, 21.952], [9.751, 8.582, 15.945], [5.868, 3.603, 19.659], [4.5, 7.66, 19.746], [7.357, 2.202, 17.186], [8.185, 3.567, 23.77], [5.784, 1.808, 21.76], [4.581, 8.888, 16.108], [0.534, 1.807, 21.758], [1.985, 6.447, 17.504], [4.672, 10.289, 20.105], [7.037, 1.814, 23.344], [3.178, 9.312, 19.288], [2.243, 0.706, 15.981], [8.752, 6.332, 18.436], [3.727, 4.041, 16.467], [0.19, 3.578, 18.055], [4.371, 3.567, 22.246], [7.42, 2.546, 19.222], [2.934, 7.065, 23.768], [5.785, 8.813, 21.76], [3.516, 7.274, 16.47], [9.622, 0.066, 22.241], [7.037, 5.315, 23.344], [3.257, 8.816, 21.953], [0.494, 3.568, 23.712], [4.372, 7.068, 22.244], [5.744, 0.067, 23.716], [0.493, 0.066, 23.714], [9.741, 0.146, 20.116], [6.2, 8.891, 19.641], [9.532, 3.586, 16.045], [9.622, 7.066, 22.241], [9.453, 8.283, 17.957], [4.944, 7.165, 11.1], [3.539, 4.361, 14.547], [9.462, 0.969, 13.841], [8.364, 6.091, 16.4], [7.467, 2.491, 12.009], [6.93, 0.304, 17.156], [0.929, 4.911, 13.356], [3.882, 1.85, 11.758], [5.267, 0.21, 13.78], [3.817, 0.262, 12.366], [8.496, 10.306, 16.541], [9.645, 1.384, 15.785], [0.176, 5.117, 15.172], [5.178, 2.35, 13.018], [3.331, 9.865, 17.434], [0.564, 1.476, 19.931], [3.479, 2.157, 16.582], [2.564, 4.414, 13.098], [6.036, 9.071, 17.61], [5.357, 5.531, 19.044], [3.501, 10.005, 14.905]]}, "structure_after_r2SCAN": {"cell_angstrom": [10.5, 10.5, 29.0], "elements": "O O O O Si O O Si O O O Si O O Si O O Si O O O O O O O O O O Si O Si O Si O O Si O Si O O O O Si O Si O O Si O O Si Si Si O O Si O O O O O Si Si O Si Si O Si Si Si O O O O O O O O O O O Hf Hf O Hf Hf O O O O O O O O O O O O O Hf O Hf O Hf O O O Hf O O O O Hf O O O O O Hf O Hf O Hf Hf Hf Hf Hf Hf Hf Hf O O O Hf Hf O O Hf O O O Hf O Hf O O O O O O Ge O Ge In O O In In O O Ge O Ge O In O", "tags": "1011110101001111001100110100100110001000100101010101011100000001010010011121111122212121112221212222221212111222111122121121111121221222222211121111111111111111111111", "positions_angstrom": [[1.003, 2.018, 9.738], [8.316, 8.392, 5.408], [5.868, 4.677, 11.762], [0.847, 10.381, 12.255], [0.344, 1.183, 13.098], [5.977, 8.651, 13.87], [6.318, 6.711, 5.23], [6.422, 3.427, 12.658], [1.421, 1.264, 5.484], [6.604, 0.728, 10.091], [6.534, 1.057, 5.909], [5.37, 5.598, 5.922], [4.568, 9.583, 10.212], [4.29, 5.16, 9.636], [8.922, 7.632, 10.778], [0.124, 2.483, 12.122], [9.181, 1.003, 5.55], [1.27, 0.757, 8.781], [7.283, 10.282, 12.39], [9.138, 1.066, 10.583], [0.269, 9.429, 5.685], [5.67, 9.144, 5.717], [7.81, 7.583, 11.973], [3.343, 7.508, 9.001], [2.613, 5.385, 7.525], [7.008, 3.817, 14.107], [7.86, 4.992, 8.086], [8.038, 2.604, 7.267], [4.668, 5.627, 11.164], [3.978, 0.631, 5.685], [2.709, 4.539, 6.14], [9.099, 6.234, 9.99], [3.814, 8.193, 10.412], [3.137, 3.019, 6.438], [5.168, 0.045, 7.982], [8.206, 8.943, 8.309], [1.234, 9.913, 9.665], [0.126, 0.5, 6.067], [1.202, 4.577, 5.548], [2.591, 0.856, 7.854], [1.382, 1.518, 14.329], [9.595, 8.329, 7.73], [6.825, 8.054, 5.991], [3.409, 5.696, 12.169], [2.78, 1.459, 6.353], [4.261, 1.746, 9.93], [8.992, 4.563, 5.746], [7.429, 8.718, 13.085], [10.44, 6.802, 5.756], [2.644, 3.223, 11.756], [10.389, 5.257, 6.229], [1.112, 9.237, 11.148], [3.793, 6.082, 8.365], [10.373, 8.182, 11.236], [9.48, 3.672, 9.905], [7.669, 0.983, 11.261], [3.939, 5.173, 5.253], [8.042, 10.459, 7.743], [7.034, 8.044, 7.62], [0.086, 0.824, 7.68], [4.993, 6.322, 7.322], [9.786, 8.22, 6.115], [7.77, 4.099, 6.736], [8.239, 8.816, 9.882], [9.235, 4.966, 8.955], [5.126, 0.414, 9.531], [6.305, 4.276, 6.078], [5.329, 0.082, 6.359], [10.162, 2.37, 10.582], [7.97, 1.132, 6.631], [10.423, 5.112, 7.863], [2.496, 8.412, 11.337], [7.915, 4.327, 18.16], [3.386, 5.114, 18.012], [5.747, 6.938, 23.275], [8.649, 8.537, 14.096], [1.648, 10.331, 19.371], [9.481, 2.81, 19.451], [6.911, 6.877, 18.9], [7.015, 0.292, 18.707], [8.51, 1.686, 21.513], [1.79, 8.683, 22.902], [4.376, -0.066, 21.802], [0.623, 9.86, 15.858], [9.623, 3.436, 21.802], [7.432, 4.048, 16.063], [5.788, 5.181, 21.319], [0.603, 6.967, 15.687], [5.691, 0.323, 15.577], [1.594, 2.812, 19.185], [8.189, 6.932, 23.328], [2.937, -0.066, 23.326], [3.26, 5.184, 21.514], [9.554, 7.102, 19.789], [0.496, 6.936, 23.274], [1.661, 7.765, 18.558], [5.747, 3.434, 23.277], [0.539, 8.682, 21.316], [2.937, 3.434, 23.329], [1.789, 5.184, 22.901], [8.188, -0.067, 23.326], [7.042, 8.683, 22.903], [5.6, 4.528, 16.651], [1.79, 1.682, 22.902], [1.625, 4.398, 16.368], [0.538, 5.184, 21.315], [0.416, 1.459, 17.46], [0.006, 8.724, 19.182], [0.126, 5.525, 18.057], [3.26, 1.685, 21.513], [8.512, 8.683, 21.512], [8.509, 5.185, 21.512], [9.756, 8.515, 15.686], [5.71, 3.411, 19.382], [4.485, 7.491, 19.419], [7.324, 2.084, 16.996], [8.188, 3.435, 23.329], [5.788, 1.676, 21.32], [4.659, 8.663, 15.726], [0.537, 1.675, 21.318], [2.008, 6.354, 17.148], [4.67, 10.158, 19.692], [7.04, 1.682, 22.904], [3.173, 9.118, 18.981], [2.355, 0.447, 15.78], [8.699, 6.206, 18.135], [3.675, 3.843, 16.314], [0.304, 3.56, 17.906], [4.374, 3.435, 21.806], [7.359, 2.427, 19.062], [2.937, 6.934, 23.327], [5.788, 8.682, 21.319], [3.583, 7.077, 16.102], [9.626, -0.065, 21.8], [7.04, 5.184, 22.904], [3.26, 8.684, 21.512], [0.497, 3.436, 23.271], [4.375, 6.936, 21.803], [5.747, -0.065, 23.275], [0.496, -0.066, 23.274], [9.73, 0.058, 19.68], [6.225, 8.794, 19.269], [9.561, 3.384, 16.017], [9.626, 6.935, 21.8], [9.326, 8.167, 17.616], [4.972, 7.225, 11.049], [3.526, 4.096, 14.392], [9.42, 0.925, 13.798], [8.49, 5.842, 16.041], [7.492, 2.481, 11.882], [6.88, 0.21, 16.87], [0.909, 4.965, 13.295], [3.795, 1.975, 11.607], [5.179, 0.208, 13.533], [3.584, 0.43, 12.287], [8.432, 10.193, 16.264], [9.697, 1.261, 15.773], [-0.065, 5.071, 15.04], [5.168, 2.356, 12.797], [3.384, 9.617, 17.114], [0.597, 1.333, 19.402], [3.36, 1.971, 16.529], [2.529, 4.463, 13.018], [6.068, 8.932, 17.225], [5.348, 5.383, 18.787], [3.483, 9.817, 14.606]]}, "run_times": ["melt and quench of 2 cells with the learned potential PET-MAD, 64 runs (166 atoms): 2,093 to 8,731 s each on 4 vCPUs (AMD EPYC, Intel Xeon).", "r²SCAN relaxation, 128 runs (166 atoms): 123 to 1,197 s each on 16 vCPUs (AMD EPYC, Intel Xeon).", "HSE06 single point, 4 runs (166 atoms): 577 to 977 s each on 16 vCPUs (AMD EPYC, Intel Xeon)."]}